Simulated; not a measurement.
{"formula": "AcMoO4", "space_group": "I4_1/a", "property": "effective masses", "method": {"name": "r²SCAN+U without spin–orbit coupling or phonons, as the bare bands' conductivity masses, averaged over each edge's carriers at 300 K", "program": "The DFT code and BoltzTraP2 26.3.1"}, "notes": ["A carrier's mass is the harmonic mean over directions.", "The distance to the next band is the least at one k-point, among the states within 0.1 eV of the edge.", "The masses are averaged over magnetic domains.", "Spin–orbit coupling on its heavy atoms can change the masses markedly.", "The moments are held in their order, which a real crystal may have lost at 300 K. Another order, even of nearly the same energy, can halve or double a heavy mass.", "These masses can depend strongly on the U, and with the same U two codes differed by a quarter in one of our tests. Real carriers in such a crystal may hop as small polarons, which are left out.", "The remaining notes are on the crystal's structure and ground state.", "The gap in r²SCAN+U may be too narrow, but a U on Mo or W can also open a gap in a crystal that is really a metal.", "r²SCAN+U can choose the wrong magnetic order, or give one to a crystal that really has none.", "A U can give moments to a compound with one d electron that really has none, as it does the metal SrVO₃, and VO₂, whose ions really pair."], "caution": "Some of these results are doubtful; see the notes after them.", "values": {"electron_mass_mₑ": 5.0, "electron_masses_by_direction_mₑ": {"in the ab plane": 4.4, "along c": 7.2}, "electron_density_of_states_mass_mₑ": 4.2, "effective_density_of_conduction_states_at_300_K_per_cm3": 2.2e+20, "distance_to_the_next_conduction_band_of_its_spin_eV": 0.02, "hole_mass_mₑ": 9.4, "hole_masses_by_direction_mₑ": {"in the ab plane": 13, "along c": 6.1}, "hole_density_of_states_mass_mₑ": 8.6, "effective_density_of_valence_states_at_300_K_per_cm3": 6.4e+20, "distance_to_the_next_valence_band_of_its_spin_eV": 0.06}, "structure": {"origin_choice": 2, "cell": {"a": 5.531, "c": 12.051}, "sites": [["Ac", "4a", 0, 0.25, 0.125], ["Mo", "4b", 0, 0.25, 0.625], ["O", "16f", 0.1435, 0.002, 0.2994]], "relaxed_in": "r²SCAN+U (U = 2.7 eV on Mo)", "starting_structure": "a calculated one from the Alexandria database"}, "ground_state": {"method": "r²SCAN+U", "program": "dft", "energy_above_hull_meV_per_atom": 15, "magnetic_order": "antiferromagnetic", "kind_of_order_is_decided_in_this_method": false}, "notes_on_the_results": {"notes": ["The magnetic cell is twice as large as the crystal's primitive cell. That folds the bands, so the next band can be the same one, brought from another wavevector.", "The remaining notes are on the crystal's structure and ground state.", "The magnetic order is undecided, since the lowest states are too close to rank with confidence.", "The gap depends on the order: in r²SCAN+U and on the same k-points, another state, with a net moment of 1.0 μB per formula unit, has a gap that is 0.12 eV narrower."], "on_the_method": {"known_error": "We have no test on magnets or on bands as narrow as its electrons' and holes', whose masses depend strongly on the functional and the U, and whose real carriers often hop as small polarons."}}, "run_times": {"this_property": ["r²SCAN+U single point with band energies, 4 runs (24 atoms, 128 k-points, spin-polarised): from 1.7 min (bands at 320 k-points) to 3.9 min (bands at 300 k-points) on 16 vCPUs, summing to 12 min.", "BoltzTraP2, band interpolation and Boltzmann transport (24 atoms, 8 bands, 342 irreducible k-points): 5 s on 4 vCPUs (AMD EPYC).", "Together these used 3.1 vCPU-hours."]}}